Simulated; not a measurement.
{"formula": "Ho5Ge3C", "space_group": "P6_3/mcm", "property": "surface energy and work function", "of": {"face": "(0 0 0 1)", "termination": "half a plane of Ho2C, with Ho3Ge3 at 1.61 Å beneath it as cut"}, "method": {"name": "r²SCAN on a slab", "program": "our DFT code"}, "notes": ["The cut leaves half of one plane on each side, and a face that ends in a whole plane can have very different values.", "The cut breaks 19.6 Ho–Ge (3.01 to 3.60 Å), 13.1 Ho–Ho (3.22 to 3.72 Å) and 4.9 Ho–C (2.45 Å) bonds per nm², for the two new faces together.", "The slab is bare and stoichiometric. A learned potential (PET-OMat) chose its cut and starting positions, from which r²SCAN relaxed it.", "The remaining notes are on the crystal's structure and ground state.", "Ho is calculated as trivalent, with its 4f electrons held in the core, so their moment and levels are left out. Its PAW file is pslibrary's, regenerated with an added f projector that was set by agreement with VASP."], "caution": "Some of these results are doubtful; see the notes after them.", "values": {"surface_energy_J_per_m2": null, "work_function_eV": null}, "structure": {"cell": {"a": 8.404, "c": 6.45}, "sites": [["Ho", "4d", "1/3", "2/3", 0], ["Ho", "6g", 0.2201, 0, 0.25], ["Ge", "6g", 0.5895, 0, 0.25], ["C", "2b", 0, 0, 0]], "relaxed_in": "r²SCAN", "starting_structure": "a calculated one from the Materials Project", "slab": {"atoms": 72, "thickness_A": 12.9, "surface_cell": {"a": 8.4, "b": 14.56, "gamma": 90.0}}}, "ground_state": {"method": "r²SCAN", "program": "our DFT code", "energy_above_hull_meV_per_atom": 14, "magnetic_order_without_4f_moments": "none"}, "notes_on_the_results": {"notes": ["More than 3.5 Å below the face, neighbouring atoms move 0.5 Å against each other as the slab relaxes, so it may no longer be a piece of this crystal. So its figures are unreliable, and none is given as a value."], "on_the_method": {"known_error": "None applies, since it gives no value."}}, "run_times": {"this_property": ["The learned potential PET-OMat, first guess at the structure, which DFT may not use (18 atoms): 9 s on 4 vCPUs (Intel Xeon).", "The learned potential PET-OMat, screening and relaxations of candidate slabs, 3 runs (at most 112 atoms): from 1.9 min (1 face) to 5.2 min (12 faces) on 16 vCPUs (Intel Xeon), summing to 9.0 min.", "Our DFT code, r²SCAN relaxation in a fixed cell, 4 runs (cell with vacuum): from 54 s (36 atoms, 30 k-points, 6 steps) to 5.9 min (108 atoms, 12 k-points, 6 steps) on 16 vCPUs, summing to 14 min.", "Our DFT code, r²SCAN single point, 8 runs: from 27 s (18 atoms, 567 k-points) to 8.3 min (108 atoms, 24 k-points, cell with vacuum) on 16 vCPUs, summing to 22 min.", "Together these used 12 vCPU-hours.", "These runs were for 4 cuts of its faces together."]}}